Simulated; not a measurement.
{"formula": "Mg2Al", "space_group": "P-62m", "property": "plasma frequency and Fermi velocity", "method": {"name": "r²SCAN", "program": "The DFT code and BoltzTraP2 26.3.1", "known_error": "In our tests on 28 metals, its plasma frequencies missed the measured ones by 13% in the median and were mostly too high, most of all in the magnets Fe and FeSn, at 1.7 and 2.6 times the measured."}, "notes": ["BoltzTraP2 interpolated the bands from 630 irreducible k-points. The sums over the Fermi surface are at 300 K, without spin–orbit coupling. The plasma frequency is Drude's, unscreened. All electrons are taken to have one mean free path λ, which isn't calculated. Correlations that make electrons heavier are left out."], "structure": {"cell": {"a": 8.161, "c": 3.168}, "sites": [["Mg", "3f", 0.37, 0, 0], ["Mg", "3g", 0.707, 0, 0.5], ["Al", "1a", 0, 0, 0], ["Al", "2d", "1/3", "2/3", 0.5]], "relaxed_in": "r²SCAN", "starting_structure": "a calculated one from the Alexandria database"}, "values": {"plasma_frequency_eV": 6.77, "rms_fermi_velocity_1e5_m_per_s": 9.78, "resistivity_times_mean_free_path_1e-16_ohm_m2": 11.3, "lowest_plasma_frequency_eV": 6.36, "highest_plasma_frequency_eV": 7.52, "resistivity_times_mean_free_path_along_best_axis_1e-16_ohm_m2": 9.25, "resistivity_times_mean_free_path_along_worst_axis_1e-16_ohm_m2": 12.8}, "ground_state": {"method": "r²SCAN", "program": "dft", "energy_above_hull_meV_per_atom": 27, "magnetic_order": "none"}, "notes_on_the_results": {"notes": ["The plasma frequency is 6.36 eV in the ab plane and 7.52 along c, with a root mean square of 6.77. On their own k-mesh, these sums have 0.37 states per eV and atom at the Fermi level.", "The resistivity times λ is 12.8 × 10⁻¹⁶ Ω m² in the ab plane and 9.25 along c, with a harmonic mean of 11.3."]}, "run_times": {"this_property": ["r²SCAN single point with band energies, 2 runs (9 atoms, 300 k-points): 15 s (bands at 56 k-points) and 19 s (bands at 110 k-points) on 4 vCPUs (AMD EPYC).", "r²SCAN single point with band energies, 5 runs (9 atoms, 300 k-points): from 10 s (bands at 285 k-points) to 17 s (bands at 630 k-points) on 16 vCPUs (AMD EPYC), summing to 61 s.", "BoltzTraP2, band interpolation and Boltzmann transport, 4 runs (9 atoms, 7 bands): from 11 s (285 irreducible k-points) to 13 s (56 irreducible k-points) on 4 vCPUs (AMD EPYC), summing to 48 s.", "Together these used 22 vCPU-minutes."]}}